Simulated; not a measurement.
{"formula": "Ag2P7", "space_group": "C2/m", "property": "band gap under pressure", "method": {"name": "r²SCAN, from cells of slightly less and more volume with the shape and atoms relaxed, at 0 K", "program": "dft", "known_error": "In our tests of r²SCAN on nine mostly stiff crystals without moments, the gap's dE/d ln V was on average 1.0 eV from the measured one and its dE/dP 7 meV per GPa, though a soft crystal's error per GPa can be many times that."}, "notes": ["The remaining notes are on the crystal's structure and ground state.", "The gap in r²SCAN is typically 20 to 30% too narrow, by our tests."], "values": {"gap_slope_with_pressure_meV_per_GPa": 60.6, "gap_slope_with_log_volume_eV": -3.58, "least_direct_gap_slope_with_log_volume_eV": -2.83, "hydrostatic_bulk_modulus_GPa": 59.0}, "structure": {"cell": {"a": 13.415, "b": 7.597, "c": 15.304, "beta": 109.7}, "sites": [["Ag", "4i", 0.0392, 0, 0.3548], ["Ag", "4i", 0.1548, 0, 0.9687], ["Ag", "4i", 0.2736, 0, 0.5677], ["Ag", "4i", 0.3909, 0, 0.205], ["P", "4i", 0.1169, 0, 0.794], ["P", "4i", 0.2334, 0, 0.3937], ["P", "4i", 0.3549, 0, 0.0365], ["P", "4i", 0.4717, 0, 0.6362], ["P", "8j", 0.0181, 0.2668, 0.5759], ["P", "8j", 0.089, 0.2776, 0.0223], ["P", "8j", 0.1215, 0.3503, 0.1707], ["P", "8j", 0.1937, 0.2521, 0.6256], ["P", "8j", 0.2094, 0.2253, 0.777]], "relaxed_in": "r²SCAN", "starting_structure": "a guess, made by putting other elements into another crystal's structure, and relaxing or resizing it with learned potentials"}, "ground_state": {"method": "r²SCAN", "program": "dft", "energy_above_hull_meV_per_atom": 4, "band_gap_eV": 1.14, "magnetic_order": "none"}, "notes_on_the_results": {"notes": ["With 2% less and more volume (steps of 0.02 in ln V), and the shape and atoms relaxed, the pressure changes by +1.24 and −1.12 GPa, which is a bulk modulus of 59.0 GPa. Each 1% of volume changes a by 0.37%, b by 0.33% and c by 0.38%, and the angles too.", "The r²SCAN gap changes by +71 meV when squeezed and by −72 meV when stretched, so dE/d ln V is −3.58 eV and dE/dP is 60.6 meV per GPa.", "The least direct gap changes by +53 meV when squeezed and by −60 meV when stretched, so its dE/d ln V is −2.83 eV and its dE/dP is 48.0 meV per GPa."]}, "run_times": {"this_property": ["r²SCAN relaxation in a fixed cell, 7 runs (36 atoms, 64 k-points): from 24 s (3 steps) to 1.7 min (6 steps) on 16 vCPUs, summing to 6.7 min.", "r²SCAN single point with band energies, 3 runs (36 atoms, 15 k-points): from 12 s (bands at 28 k-points) to 19 s (bands at 36 k-points) on 16 vCPUs, summing to 43 s.", "Together these used 2.0 vCPU-hours."]}}